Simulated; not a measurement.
{"series": "Guests making the same hops into vacancies of amorphous MoN, in which only the guest changes", "guest": "Nb", "host": "amorphous MoN", "what": "One Nb atom on a site of Mo, hopping into a vacancy of that site's element beside it. A real glass needn't diffuse by vacancies, which can close up, above all when it's warm.", "method": "Plane-wave PAW DFT in our DFT code, in neutral cells at the host's own lattice, with a Gaussian smearing of 0.1 eV and no vibrational terms. r²SCAN relaxed the atoms to about 0.025 eV/Å, and ran climbing-image elastic bands to 0.06, at the one k-point (¼, ¼, ¼) and without the program's default test that a top has only one unstable direction. Its energies are single points with a search for lower electronic states, on a shifted 2×2×2 mesh, with a smooth cutoff centred on 510 eV, and are extrapolated to no smearing. PBEsol and RPBE have the same structures, scaled to the host's volume in that functional, with no relaxation or search of their own, so a very low barrier can come out negative. They start from r²SCAN's state, or for a foreign guest from V to Ni afresh, with a moment on it.", "search": "The learned potential PET-MAD-S 1.6 tried 24 random vacancies, each with up to three of its nearest like atoms. 24 stayed open at both ends of a hop with a barrier, and each took its easiest such hop. r²SCAN ran 12 of them for the host's own atom, and these are among those that it confirmed. So they aren't a fair sample of all its sites, and probably favour that atom over a guest. A guest starts from that atom's band. The potential also relaxed three bowed paths for it, and r²SCAN ran the lowest that went another way, if that was about as low. Other neighbours' hops, and the vacancy's way back round the guest, weren't tried.", "definitions": "The substitution energy is that of exchanging a host atom for the guest, with both elements as reservoirs. It and the binding count from any lower state to which the host relaxed once its atom was put back (host_settled_by_eV). A vacancy's formation energy is against its own element too. The binding is positive where the guest makes the vacancy cheaper to form. The barrier is the path's top over its start. The activation over the host's own atom is the guest's barrier, less that atom's on the same hop and less the binding. An element's reference is its crystal, relaxed in each functional: body-centred cubic Nb; body-centred cubic Mo. A rate is (kT/h) exp(−barrier/kT), with that prefactor assumed, for a guest that is already at the start. It ignores the hop back, and so is no rate of diffusion. Neighbours lie within 0.45 Å of the sum of the two covalent radii. Charges and volumes are Bader's, and are null where the program warned of unstable basins at or beside the guest, and for Be, whose charges proved erratic. Moments are Hirshfeld's, and in a host that is otherwise no magnet a small one on the cell alone may be an artefact. atoms_near lists those within 3.6 Å of the guest, by their x, y and z from it in Å. band is at the one k-point, and gives each image's distance of the guest from its start in Å, and its energy in eV. Of the other bands, an unfinished one was usually stopped as too high, so its top is no saddle, and one to no well ends under 0.05 eV below its top. band's_warnings are the program's own codes. estimated_change_at_a_relaxed_volume_eV comes from the pressures and the bulk modulus, and isn't included in any value.", "lab_check": "This sort of host hasn't been checked. In metallic glasses, changes between guests in the main method's mean activation over the host's own atom missed those in measured activation energies of diffusion by 105% of their size.", "known_errors": "Sites differ, and one guest's barriers in one host scatter by a median 60% of their mean. A missed path leaves a barrier too high. Twice as many bowed paths from another seed moved 48 barriers by a mean of 0.000 eV (0.0% of their mean size). Going from the one k-point to the mesh moved 1309 barriers of voids and vacancies by a mean of 0.05 eV (5% of their mean size), and a 3×3×3 mesh then moved 16 voids' barriers by a mean of 0.02 eV (1% of their mean size). VASP's r²SCAN, on the same structures, differed from 23 barriers by a mean of 0.005 eV (0.5% of their mean size). The test of a top's order left 13 voids' barriers unchanged, 12 of them in metallic glasses. Three more, in trial cells of nitrides, gave no comparison, as the repeat found a lower start. No larger cell was tried.", "the_host": {"cells": "3 periodic cells with no surface, chosen from four or five for a low energy and no strong Bragg peak, though so small a cell can be partly ordered or demixed. Learned potentials quenched them from the melt (NEP89, under 1 GPa, at about 400 K/ps; PET-MAD-S 1.6 at about 200 K/ps), with springs to keep hot anions from pairing. The learned PET-MAD-S 1.6 annealed each briefly and kept whichever of 430 or more local disturbances, swaps of unlike atoms among them, lowered it, and r²SCAN relaxed it to about zero stress. Such a glass can still settle further, and a deposited film can be more porous, less pure or crystalline.", "atoms_in_a_cell": {"Mo": 56, "N": 56}, "in_r²SCAN_without_spin": {"density_g_cm3": 7.95, "one_cell's_rough_bulk_modulus_GPa": 240, "states_at_the_Fermi_level_per_eV_and_atom": 0.39, "mean_Bader_charges_e": {"Mo": 1.4, "N": -1.4}}}, "over_the_hops": {"on_Mo_sites": {"substitution_energy_eV": {"count": 4, "mean": {"r²SCAN": -1.18, "PBEsol": -1.06, "RPBE": -1.06}, "r²SCAN's_range": [-1.29, -1.11], "r²SCAN's_standard_error": 0.04, "methods'_agreement_beyond_0.05_eV": {"on_each_member's_sign": {"agree": 4, "disagree": 0}, "on_each_pair's_order": {"agree": 4, "disagree": 0, "too_close_to_tell": 2}}}, "binding_to_the_vacancy_eV": {"count": 2, "mean": {"r²SCAN": 0.24, "PBEsol": 0.17, "RPBE": 0.15}, "r²SCAN's_range": [0.06, 0.42], "r²SCAN's_standard_error": 0.18, "methods'_agreement_beyond_0.05_eV": {"on_each_member's_sign": {"agree": 1, "disagree": 0, "too_close_to_tell": 1}, "on_each_pair's_order": {"agree": 1, "disagree": 0}}}, "barrier_eV": {"count": 4, "mean": {"r²SCAN": 0.92, "PBEsol": 0.9, "RPBE": 0.9}, "r²SCAN's_range": [0.73, 1.27], "r²SCAN's_standard_error": 0.12, "methods'_agreement_beyond_0.05_eV": {"on_each_member's_sign": {"agree": 4, "disagree": 0}, "on_each_pair's_order": {"agree": 3, "disagree": 3}}}, "activation_over_the_host's_own_atom_eV": {"count": 2, "mean": {"r²SCAN": -0.55, "PBEsol": -0.49, "RPBE": -0.45}, "r²SCAN's_range": [-0.74, -0.36], "r²SCAN's_standard_error": 0.19, "methods'_agreement_beyond_0.05_eV": {"on_each_member's_sign": {"agree": 2, "disagree": 0}, "on_each_pair's_order": {"agree": 1, "disagree": 0}}}}}, "hops": [{"hop": 1, "cell": 1, "between_sites_of": "Mo", "no_binding": "Beside the vacancy the guest led to an arrangement that is lower for the host's own atom too, and that gain would count as binding.", "barrier_eV": {"r²SCAN": 0.73, "PBEsol": 0.77, "RPBE": 0.94}, "end_over_start_eV": {"r²SCAN": -0.87, "PBEsol": -0.72, "RPBE": -0.7}, "substitution_energy_eV": {"r²SCAN": -1.11, "PBEsol": -1.0, "RPBE": -0.99}, "barrier_of_the_host's_own_atom_eV": {"r²SCAN": 0.97, "PBEsol": 1.08, "RPBE": 1.12}, "vacancy's_formation_energy_with_no_guest_eV": {"PBEsol": 2.92, "RPBE": 2.32}, "log10_of_the_hop's_rate_per_s": {"100 °C": {"r²SCAN": 3.1, "PBEsol": 2.4, "RPBE": 0.2, "spread": 2.9}, "400 °C": {"r²SCAN": 7.7, "PBEsol": 7.4, "RPBE": 6.1, "spread": 1.6}}, "in_r²SCAN": {"with_no_vacancy": {"distance_from_the_site_Å": 0.1, "neighbours": {"Mo": {"count": 10, "shortest_Å": 2.78, "mean_Å": 2.99}, "N": {"count": 4, "shortest_Å": 2.03, "mean_Å": 2.1}}, "charge_e": 1.66, "volume_Å³": 11.6, "moment_μB": 0.0}, "at_the_start": {"neighbours": {"Mo": {"count": 9, "shortest_Å": 2.77, "mean_Å": 2.99}, "N": {"count": 4, "shortest_Å": 2.03, "mean_Å": 2.1}}, "charge_e": 1.69, "volume_Å³": 12.2, "moment_μB": 0.0}, "at_the_top": {"neighbours": {"Mo": {"count": 8, "shortest_Å": 2.6, "mean_Å": 3.04}, "N": {"count": 6, "shortest_Å": 2.08, "mean_Å": 2.35}}, "charge_e": 1.73, "volume_Å³": 12.2, "moment_μB": 0.0}, "moving_most_across_the_top": "the guest", "at_the_end": {"neighbours": {"Mo": {"count": 10, "shortest_Å": 2.77, "mean_Å": 3.06}, "N": {"count": 4, "shortest_Å": 2.09, "mean_Å": 2.14}}, "charge_e": 1.6, "volume_Å³": 12.8, "moment_μB": 0.0}, "jump_Å": 2.77, "neighbours_left_behind": 9, "other_atoms_that_moved_over_1_Å": [], "band": [[0.0, 0.0], [0.0, 0.02], [0.1, 0.06], [0.1, 0.07], [0.1, 0.17], [0.3, 0.41], [0.9], [1.4, 0.42], [2.1, 0.11], [2.5, -0.7], [2.8, -1.04]], "moved_with_spin": false, "rise_in_the_cell's_pressure_from_start_to_top_GPa": -1.11, "estimated_change_at_a_relaxed_volume_eV": {"barrier": -0.04}}}, {"hop": 2, "cell": 1, "between_sites_of": "Mo", "barrier_eV": {"r²SCAN": 0.85, "PBEsol": 0.73, "RPBE": 0.85}, "end_over_start_eV": {"r²SCAN": -0.44, "PBEsol": -0.51, "RPBE": -0.44}, "substitution_energy_eV": {"r²SCAN": -1.29, "PBEsol": -1.13, "RPBE": -1.14}, "binding_to_the_vacancy_eV": {"r²SCAN": 0.42, "PBEsol": 0.28, "RPBE": 0.3}, "activation_over_the_host's_own_atom_eV": {"r²SCAN": -0.74, "PBEsol": -0.64, "RPBE": -0.62}, "barrier_of_the_host's_own_atom_eV": {"r²SCAN": 1.17, "PBEsol": 1.1, "RPBE": 1.17}, "vacancy's_formation_energy_with_no_guest_eV": {"r²SCAN": 1.93, "PBEsol": 2.22, "RPBE": 1.52}, "log10_of_the_hop's_rate_per_s": {"100 °C": {"r²SCAN": 1.4, "PBEsol": 3.0, "RPBE": 1.5, "spread": 1.6}, "400 °C": {"r²SCAN": 6.8, "PBEsol": 7.7, "RPBE": 6.8, "spread": 0.9}}, "in_r²SCAN": {"with_no_vacancy": {"distance_from_the_site_Å": 0.2, "neighbours": {"Mo": {"count": 9, "shortest_Å": 2.68, "mean_Å": 3.12}, "N": {"count": 6, "shortest_Å": 2.04, "mean_Å": 2.16}}, "charge_e": 2.03, "volume_Å³": 10.3, "moment_μB": 0.0}, "at_the_start": {"neighbours": {"Mo": {"count": 8, "shortest_Å": 2.85, "mean_Å": 3.15}, "N": {"count": 6, "shortest_Å": 1.92, "mean_Å": 2.18}}, "charge_e": 2.19, "volume_Å³": 10.8, "moment_μB": 0.0, "atoms_near": "N -1.50 0.62 1.02; N 1.75 1.07 0.14; N -0.62 0.86 -1.81; N 0.98 -1.65 1.13; N -1.39 -1.70 -0.55; N 1.64 -1.21 -1.45; Mo 0.84 2.35 -1.37; Mo 2.75 -1.14 0.25; Mo -2.59 -1.10 1.00; Mo 0.16 -2.56 -1.68; Mo 1.02 -0.13 -3.06; Mo -1.29 2.53 1.58; Mo 1.18 2.86 1.23; N 0.33 1.89 2.83; Mo -1.94 2.57 -1.45"}, "at_the_top": {"neighbours": {"Mo": {"count": 6, "shortest_Å": 2.93, "mean_Å": 3.07}, "N": {"count": 6, "shortest_Å": 1.97, "mean_Å": 2.23}}, "charge_e": 2.17, "volume_Å³": 11.4, "moment_μB": 0.0, "atoms_near": "N -1.85 0.66 0.09; N 1.79 0.79 -0.52; N 0.07 1.20 1.77; N 1.01 -1.80 0.62; N -1.37 -1.87 -1.05; N -0.57 0.71 -2.41; Mo -1.42 2.41 0.89; Mo 1.17 2.63 0.61; Mo -2.66 -1.27 0.41; Mo 0.83 2.11 -1.95; N 1.67 -1.43 -2.08; Mo 2.72 -1.34 -0.38; Mo 0.13 -2.70 -2.21"}, "moving_most_across_the_top": "the guest", "at_the_end": {"neighbours": {"Mo": {"count": 8, "shortest_Å": 2.88, "mean_Å": 3.19}, "N": {"count": 5, "shortest_Å": 2.05, "mean_Å": 2.1}}, "charge_e": 2.13, "volume_Å³": 11.3, "moment_μB": 0.0}, "jump_Å": 2.25, "neighbours_left_behind": 8, "other_atoms_that_moved_over_1_Å": [], "band": [[0.0, 0.0], [0.1, 0.26], [0.6, 0.88], [1.2, 0.45], [1.5, 0.16], [1.8, 0.05], [1.9, 0.0], [1.9, -0.02], [2.1, -0.02], [2.2, -0.23], [2.2, -0.35]], "moved_with_spin": false, "rise_in_the_cell's_pressure_from_start_to_top_GPa": -0.78, "estimated_change_at_a_relaxed_volume_eV": {"barrier": -0.02}}}, {"hop": 3, "cell": 2, "between_sites_of": "Mo", "no_binding": "Beside the vacancy the guest led to an arrangement that is lower for the host's own atom too, and that gain would count as binding.", "doubts": ["Some of these results are doubtful; see the notes after them."], "barrier_eV": {"r²SCAN": 1.27, "PBEsol": 1.15, "RPBE": 1.05}, "end_over_start_eV": {"r²SCAN": -0.23, "PBEsol": -0.2, "RPBE": -0.31}, "substitution_energy_eV": {"r²SCAN": -1.16, "PBEsol": -1.04, "RPBE": -1.02}, "barrier_of_the_host's_own_atom_eV": {"r²SCAN": 1.79, "PBEsol": 1.87, "RPBE": 1.65}, "vacancy's_formation_energy_with_no_guest_eV": {"r²SCAN": 1.06, "PBEsol": 1.34, "RPBE": 0.83}, "log10_of_the_hop's_rate_per_s": {"100 °C": {"r²SCAN": -4.3, "PBEsol": -2.7, "RPBE": -1.3, "spread": 3.0}, "400 °C": {"r²SCAN": 3.6, "PBEsol": 4.5, "RPBE": 5.3, "spread": 1.7}}, "in_r²SCAN": {"with_no_vacancy": {"distance_from_the_site_Å": 0.1, "neighbours": {"Mo": {"count": 10, "shortest_Å": 2.71, "mean_Å": 3.08}, "N": {"count": 4, "shortest_Å": 2.08, "mean_Å": 2.14}}, "charge_e": 1.57, "volume_Å³": 12.7, "moment_μB": 0.0, "cell's_moment_μB": 0.3}, "at_the_start": {"neighbours": {"Mo": {"count": 11, "shortest_Å": 2.87, "mean_Å": 3.19}, "N": {"count": 5, "shortest_Å": 2.11, "mean_Å": 2.22}}, "charge_e": 1.64, "volume_Å³": 13.4, "moment_μB": 0.0, "cell's_moment_μB": 1.1, "atoms_near": "N 1.47 -1.02 1.12; N -0.56 2.08 0.30; N 0.89 -1.35 -1.46; N -0.81 0.67 -1.96; N -0.93 -2.18 0.47; Mo 1.23 2.22 1.34; Mo -2.38 -1.06 1.28; Mo -2.64 -0.16 -1.50; Mo 0.16 2.59 -1.60; Mo 2.59 -1.62 -0.48; Mo -1.80 1.88 1.91; Mo 0.07 -3.10 -0.98; N -3.06 0.77 0.84; Mo -0.30 -1.14 -3.07; Mo 0.34 -2.58 2.02; Mo 3.13 0.08 1.63; Mo 3.17 1.33 -0.99"}, "at_the_top": {"neighbours": {"Mo": {"count": 8, "shortest_Å": 2.93, "mean_Å": 3.13}, "N": {"count": 5, "shortest_Å": 2.01, "mean_Å": 2.24}}, "charge_e": 1.84, "volume_Å³": 13.0, "moment_μB": 0.0, "cell's_moment_μB": 0.1, "atoms_near": "N -0.66 1.73 -0.77; N 1.14 0.97 1.46; N 1.72 -1.35 0.11; N -1.18 -1.87 -0.32; N 0.41 -1.01 -2.46; Mo 0.96 2.77 -0.05; Mo 2.91 0.25 0.49; Mo -2.83 -0.78 0.34; Mo 0.31 -2.93 0.68; N 0.58 -1.69 2.48; Mo -2.02 2.20 0.73; Mo 2.16 -1.47 -1.80; N -2.06 -1.30 2.11; Mo 0.16 2.26 2.59; N -3.30 1.07 -0.32; Mo -0.46 -2.82 -2.05"}, "moving_most_across_the_top": "the guest", "at_the_end": {"neighbours": {"Mo": {"count": 9, "shortest_Å": 2.68, "mean_Å": 3.08}, "N": {"count": 5, "shortest_Å": 2.03, "mean_Å": 2.17}}, "charge_e": 1.7, "volume_Å³": 13.4, "moment_μB": 0.0, "cell's_moment_μB": 0.2}, "jump_Å": 2.4, "neighbours_left_behind": 9, "other_atoms_that_moved_over_1_Å": [], "band": [[0.0, 0.0], [0.1, 0.27], [0.3, 0.54], [0.6, 0.71], [0.9, 0.97], [1.2, 1.25], [1.7, 1.05], [2.2, 0.24], [2.3, 0.33], [2.4, 0.03], [2.4, -0.29]], "moved_with_spin": false, "rise_in_the_cell's_pressure_from_start_to_top_GPa": 0.23, "estimated_change_at_a_relaxed_volume_eV": {"barrier": 0.01}}, "notes_on_the_results": {"doubts": ["At the start, a host atom lies over 1 Å from its place in the hop of the host's own atom."]}}, {"hop": 4, "cell": 3, "between_sites_of": "Mo", "barrier_eV": {"r²SCAN": 0.86, "PBEsol": 0.93, "RPBE": 0.78}, "end_over_start_eV": {"r²SCAN": -0.74, "PBEsol": -0.95}, "substitution_energy_eV": {"r²SCAN": -1.16, "PBEsol": -1.06, "RPBE": -1.08}, "binding_to_the_vacancy_eV": {"r²SCAN": 0.06, "PBEsol": 0.07, "RPBE": -0.01}, "activation_over_the_host's_own_atom_eV": {"r²SCAN": -0.36, "PBEsol": -0.33, "RPBE": -0.28}, "barrier_of_the_host's_own_atom_eV": {"r²SCAN": 1.16, "PBEsol": 1.19, "RPBE": 1.07}, "vacancy's_formation_energy_with_no_guest_eV": {"PBEsol": 1.6, "RPBE": 0.71}, "log10_of_the_hop's_rate_per_s": {"100 °C": {"r²SCAN": 1.3, "PBEsol": 0.3, "RPBE": 2.3, "spread": 2.0}, "400 °C": {"r²SCAN": 6.7, "PBEsol": 6.2, "RPBE": 7.3, "spread": 1.1}}, "in_r²SCAN": {"with_no_vacancy": {"distance_from_the_site_Å": 0.1, "neighbours": {"Mo": {"count": 8, "shortest_Å": 2.68, "mean_Å": 2.95}, "N": {"count": 5, "shortest_Å": 2.03, "mean_Å": 2.17}}, "charge_e": 1.7, "volume_Å³": 11.8, "moment_μB": 0.0}, "at_the_start": {"neighbours": {"Mo": {"count": 7, "shortest_Å": 2.68, "mean_Å": 2.96}, "N": {"count": 5, "shortest_Å": 2.0, "mean_Å": 2.19}}, "charge_e": 1.85, "volume_Å³": 11.8, "moment_μB": 0.0, "atoms_near": "N -1.55 -0.28 1.23; N 1.21 -1.04 1.23; N -0.66 -1.46 -1.39; N 1.70 1.45 0.26; N -1.74 1.69 -0.76; Mo 0.43 2.31 -1.28; Mo -1.41 0.37 -2.37; Mo 0.13 -0.01 2.82; Mo -2.32 -1.80 -0.34; N 0.52 0.45 -2.90; Mo -2.31 1.58 1.20; Mo 0.72 2.64 1.65; Mo 2.64 0.19 1.85; N -1.56 -2.75 1.18"}, "at_the_top": {"neighbours": {"Mo": {"count": 6, "shortest_Å": 2.86, "mean_Å": 3.1}, "N": {"count": 4, "shortest_Å": 1.96, "mean_Å": 2.03}}, "charge_e": 2.05, "volume_Å³": 12.7, "moment_μB": 0.0}, "moving_most_across_the_top": "the guest", "at_the_end": {"neighbours": {"Mo": {"count": 7, "shortest_Å": 2.76, "mean_Å": 3.19}, "N": {"count": 5, "shortest_Å": 2.03, "mean_Å": 2.1}}, "charge_e": 2.19, "volume_Å³": 11.4, "moment_μB": 0.0, "cell's_moment_μB": 0.3}, "jump_Å": 2.69, "neighbours_left_behind": 9, "other_atoms_that_moved_over_1_Å": ["Mo 1.1"], "band": [[0.0, 0.0], [0.2, 0.11], [0.5, 0.58], [1.1, 0.84], [1.7, 0.42], [2.2, -0.17], [2.3, -0.77], [2.5, -0.54], [2.6], [2.5, -0.52], [2.7, -0.65]], "band's_warnings": ["neb_end_point"], "moved_with_spin": false, "rise_in_the_cell's_pressure_from_start_to_top_GPa": 0.93, "estimated_change_at_a_relaxed_volume_eV": {"barrier": 0.0}}}], "run_times": ["r²SCAN relaxations and elastic bands in our DFT code, for a hop into a vacancy, 8 runs (111 atoms): 34 to 77 s each on one H100.", "searches for lower electronic states, and single points in r²SCAN, PBEsol and RPBE, in our DFT code, 6 runs (111 to 112 atoms): 28 to 104 s each on one H200.", "a search for paths on the learned potential PET-MAD-S 1.6, 4 runs (111 atoms): 598 to 1,000 s each on 4 vCPUs (AMD EPYC, Intel Xeon).", "searches for lower electronic states, and single points in r²SCAN, PBEsol and RPBE, in our DFT code, 9 runs (111 to 112 atoms): 31 to 139 s each on one H100.", "r²SCAN relaxations in our DFT code, of a guest on the host's site, 4 runs (112 atoms): 119 to 183 s each on 8 vCPUs (AMD EPYC 9755).", "r²SCAN relaxation of an element's crystal in our DFT code, 2 runs (1 atoms): 9 s each on 8 vCPUs (AMD EPYC).", "PBEsol relaxation of an element's crystal in our DFT code, 2 runs (1 atoms): 7 s each on 8 vCPUs (AMD EPYC).", "RPBE relaxation of an element's crystal in our DFT code, 2 runs (1 atoms): 6 s each on 8 vCPUs (AMD EPYC)."]}